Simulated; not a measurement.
{"formula": "LiCoO2", "space_group": "R-3m", "property": "an insulator's gap by self-consistent GW, with excitons in the screening", "method": {"name": "QSGW with the vertex, starting from the crystal as relaxed in r²SCAN+U (U = 2.3 eV on Co)", "program": "VASP 6.6.1; our DFT code", "as_run": ["QSGW with the vertex, by VASP on top of our DFT code's G₀W₀, on the structure that r²SCAN+U relaxed in our DFT code, without spin–orbit coupling or phonons. Starting from HSE06, the levels and orbitals are iterated in both G and the screening, first plainly and then with the attraction between electrons and holes in the screening."], "by_quantity": ["band gap, least direct gap: QSGW with the vertex"], "in_general": "Quasiparticle self-consistent GW, with a vertex that adds the attraction between electrons and holes to its screening, and so removes most of plain QSGW's excess. A like method missed measured gaps by 0.3 eV on average over 101 crystals (Großmann and colleagues, 2025). Spin–orbit coupling and phonons, which both narrow gaps, are left out. Our DFT code calculates the first step and VASP the further cycles. Our own scripts extrapolate the first step in plane waves and k-points, add the cycles' change, corrected for their coarse mesh, and interpolate onto denser bands.", "caveats": ["The vertex's step is from 32 k-points, with 11 filled bands and 28 empty ones. The numerical error is about ±0.33 eV, its largest part from the vertex's bands and cycles."]}, "notes": ["The attraction between electrons and holes makes the electrons screen more strongly, and that is what narrows the gap."], "values": {"band_gap_by_QSGW_with_the_vertex_in_eV": 3.4, "least_direct_gap_by_QSGW_with_the_vertex_in_eV": 3.5}, "structure": {"cell": {"a": 2.807, "c": 14.002}, "sites": [["Li", "3a", 0, 0, 0], ["Co", "3b", 0, 0, 0.5], ["O", "6c", 0, 0, 0.2398]], "relaxed_in": "r²SCAN+U (U = 2.3 eV on Co)", "starting_structure": "a measured one from the Crystallography Open Database"}, "notes_on_the_results": {"notes": ["QSGW with the vertex, by VASP on top of our DFT code's G₀W₀, on the structure that r²SCAN+U relaxed in our DFT code, without spin–orbit coupling or phonons. Starting from HSE06, the levels and orbitals are iterated in both G and the screening, first plainly and then with the attraction between electrons and holes in the screening.", "Band gap by QSGW with the vertex: 3.40 eV, indirect, from a point near k = (0.12, 0.06, 1.44) to a point near k = (0.27, 0, 1.14). The least direct gap is 3.50 eV, at a point near k = (0.23, 0, 1.17). Other k-points, in another valley or along a flat band, lie so near an edge in energy that whether the gap is direct is too close to tell. Here k is in the reciprocal axes of the conventional cell.", "Between the two edge states HSE06 gives a gap of 4.23 eV, one step of GW from it gives 4.41, QSGW gives 4.53 and QSGW with the vertex gives 3.40.", "If the gap lies between d levels of Co, it is among the least sure in GW, and two starts can differ by over 0.5 eV. "], "on_the_method": {"uncertainty_of_the_calculation": {"band gap": "0.33 eV"}}}, "run_times": {"this_calculation": ["Our DFT code, G₀W₀@HSE06 quasiparticle energies with their ground state, 2 runs (4 atoms, 88 bands, 100 eV screening cutoff): 73 s (128 k-points) and 2.8 min (256 k-points) on 4 vCPUs (Intel Xeon).", "Our DFT code, G₀W₀@r²SCAN quasiparticle energies with their ground state, 4 runs (4 atoms, 16 k-points): from 3 s (88 bands, 100 eV screening cutoff) to 6.8 min (1,079 bands, 600 eV screening cutoff) on 4 vCPUs (Intel Xeon), summing to 9.1 min.", "Our DFT code, r²SCAN+U single point with band energies (4 atoms, 1,323 k-points, bands at 23 k-points): 3 s on 4 vCPUs (Intel Xeon)."]}}